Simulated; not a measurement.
{"formula": "YAl3Cl12", "space_group": "P3_112", "property": "orbital make-up of the electronic states", "method": {"name": "r²SCAN+rVV10, with Löwdin's projections of the states", "program": "our DFT code", "known_error": "In our tests on 61 crystals, our DFT code and VASP agreed within 0.05 eV on a centre and 1 point on a share nine times in ten, but another choice of orbitals often changes a share by 10 to 60% of itself, and typically moves a centre by 0.1 eV, or by 0.3 for an early metal's d and 0.7 for a metal's p."}, "notes": ["Our DFT code projects the states on free atoms' orbitals, made orthogonal by Löwdin's method, and our own script averages over energy, so counts and shares are approximate.", "A shell's centre is the mean energy of the middle 80% of its filled states, over all its element's atoms, and its marks are the means around their 10% and 90% points. Its count includes its share of the bonds, so a formally empty shell has one too.", "Energies are from the valence-band top, and states are counted down to −17 eV. A shell may have gaps between its marks, so its centre is a mean and needn't be a level. Weight in a distant band can pull a mark far out, and the centre too.", "The shares of the highest filled and the lowest empty state are means over any states that are degenerate with them. Those within 0.3 eV can differ, since a flatter band nearby can outweigh that state.", "The rest of the states lies in shells that aren't named, such as most elements' outer s, or in no orbital, as between the atoms. Most metals' empty p shells aren't projected on, so their neighbours' counts and shares take in part of that weight.", "The d shell of Y is wide enough to take in part of the neighbours' states, so its weight in the filled states can be too high.", "The remaining notes are on the crystal's structure and ground state.", "The gap of a halide in r²SCAN+rVV10 is typically 25 to 35% too narrow, by our tests."], "structure": {"cell": {"a": 10.339, "c": 15.325}, "sites": [["Y", "3a", 0.1692, 0.8308, "1/3"], ["Al", "3b", 0.9284, 0.0716, "5/6"], ["Al", "6c", 0.0301, 0.4428, 0.2654], ["Cl", "6c", 0.0094, 0.1754, 0.5144], ["Cl", "6c", 0.0206, 0.4781, 0.6088], ["Cl", "6c", 0.1581, 0.3391, 0.2845], ["Cl", "6c", 0.1613, 0.5035, 0.8042], ["Cl", "6c", 0.2799, 0.13, 0.3851], ["Cl", "6c", 0.5007, 0.1812, 0.8755]], "relaxed_in": "r²SCAN+rVV10", "starting_structure": "a calculated one from the Materials Project"}, "values": {"filled_shells": {"Y 4d": {"electrons_per_atom": 1.6, "centre_eV": null, "lower_mark_eV": null, "upper_mark_eV": -1.5}, "Al 3p": {"electrons_per_atom": 1.4, "centre_eV": null, "lower_mark_eV": null, "upper_mark_eV": -1.6}, "Cl 3p": {"electrons_per_atom": 5.4, "centre_eV": -1.83, "lower_mark_eV": -3.8, "upper_mark_eV": -0.3}}, "shares_within_0.3_eV_of_the_valence_band_top_percent": {"Cl 3p": 98, "Al 3p": 1, "the rest": 1}, "shares_within_0.3_eV_of_the_conduction_band_bottom_percent": {"Y 4d": 86, "Cl 3p": 9, "Al 3p": 1, "the rest": 5}, "shares_of_the_highest_filled_state_percent": {"Cl 3p": 99, "Al 3p": 1, "the rest": 1}, "shares_of_the_lowest_empty_state_percent": {"Y 4d": 86, "Cl 3p": 8, "Al 3p": 1, "the rest": 5}}, "ground_state": {"method": "r²SCAN+rVV10", "program": "our DFT code", "energy_above_hull_meV_per_atom": 39, "magnetic_order": "none"}, "notes_on_the_results": {"notes": ["Part of Y 4d lies far down, among the s bands, which pull its lower mark down to −14.4 eV, and can pull its centre too, which comes out at −4.09 eV, so neither is given as a value.", "Part of Al 3p lies far down, among the s bands, which pull its lower mark down to −14.6 eV, and can pull its centre too, which comes out at −7.45 eV, so neither is given as a value."]}, "run_times": {"this_property": ["Our DFT code, r²SCAN+rVV10 single point with density of states (48 atoms, 3×3×3 k-mesh, 196-point k-mesh for the density of states): 4.4 min on 16 vCPUs (AMD EPYC)."]}}